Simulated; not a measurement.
{"formula": "Cs2LaPuS4", "space_group": "P2/m", "property": "band gap", "method": {"name": "HSE06, without phonons or spin–orbit coupling", "program": "dft", "known_error": "We have no test on such magnets, and in our tests on four magnetic dioxides of actinides HSE06 missed the measured gap by 0.3 eV on average."}, "notes": ["The least direct gap is taken within one spin.", "Spin–orbit coupling, which is left out, splits a partly filled f shell, and may change this gap markedly.", "Coordinates of k are in the reciprocal axes of the conventional cell.", "The remaining notes are on the crystal's structure and ground state.", "A partly filled 5f shell has several states in r²SCAN, and a calculation can end in one that is up to 0.1 eV per atom above the lowest, with another gap and another ranking of the magnetic orders.", "r²SCAN puts the filled 5f levels of plutonium too high and the empty ones too low, so the real gap may be much wider than r²SCAN's.", "r²SCAN+rVV10 can choose the wrong magnetic order, or give one to a crystal that really has none."], "caution": "The crystal's structure or ground state is in some doubt; see the notes after the results.", "structure": {"cell": {"a": 7.331, "b": 4.258, "c": 8.378, "beta": 107.02}, "sites": [["Cs", "1a", 0, 0, 0], ["Cs", "1e", 0.5, 0.5, 0], ["La", "1f", 0, 0.5, 0.5], ["Pu", "1g", 0.5, 0, 0.5], ["S", "2m", 0.236, 0, 0.6884], ["S", "2n", 0.2792, 0.5, 0.3151]], "relaxed_in": "r²SCAN+rVV10", "starting_structure": "a calculated one from the Alexandria database"}, "values": {"band_gap_eV": 2.1, "gap_type": "indirect, but nearly direct", "valence_top_at": "Γ", "conduction_bottom_at": "zone-boundary point k = (0.5, 0.5, −0.5)", "least_direct_gap_eV": 2.12, "least_direct_gap_at": "Γ", "band_gap_with_spin_orbit_eV": null}, "ground_state": {"method": "r²SCAN+rVV10", "program": "dft", "energy_above_hull_meV_per_atom": 4, "band_gap_eV": 0.75, "band_gap_with_spin_orbit_eV": 0.6, "magnetic_order": "ferromagnetic", "kind_of_order_is_decided_in_this_method": false}, "notes_on_the_results": {"notes": ["Both edges belong to the majority spin.", "HSE06 with spin–orbit coupling isn't set up here for magnets. The change that the coupling makes in r²SCAN+rVV10 would leave a gap of 1.95 eV, but what it does to this partly filled shell there needn't hold in HSE06.", "The remaining notes are on the crystal's structure and ground state.", "The ground state's moments on plutonium are the spins alone, without the orbital moments that spin–orbit coupling brings. The real moments on plutonium, and their order, may be quite different, or they may vanish.", "The magnetic order is undecided, since the lowest states are too close to rank with confidence."]}, "run_times": {"this_property": ["HSE06 single point with band energies, 2 runs (8 atoms, 45 k-points, bands at 10 k-points, spin-polarised): 6.5 to 8.8 min each on 16 vCPUs (Intel Xeon).", "PBEsol+U single point, 2 runs (8 atoms, 12 k-points, spin-polarised): 15 to 21 s each on 4 vCPUs (Intel Xeon).", "PBEsol+U search for the lowest filling of the orbitals (8 atoms, 12 k-points, spin-polarised, light settings): 39 s on 4 vCPUs (Intel Xeon).", "Together these used 4.2 vCPU-hours."]}}